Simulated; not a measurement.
{"formula": "BaBiBS4", "space_group": "C2/m", "property": "point defect", "of": {"defect": "B vacancy"}, "method": {"name": "r²SCAN supercell at one k-point, searched from several starting structures in PBEsol, corrected for its size, and set against HSE06's band edges", "program": "VASP 6.6.1, with our DFT code for the band edges and the permittivity, and pydefect 0.10.1 for the correction", "known_error": "This sort of defect wasn't checked systematically, but donors' levels deeper than 0.1 eV were 0.4 eV from measured ones on average, and anion vacancies' 0.6 eV; formation energies were 0.5 eV off for Schottky and Frenkel pairs, nearly all in halides, and a like calculation of neutral oxygen vacancies was 0.8 eV off."}, "notes": ["Charges from +3 to −3 were calculated, in a supercell of 56 atoms whose images lie 9.9 Å apart. There, at one mean-value k-point, away from Γ, VASP relaxed 39 defect structures with PBEsol, and then, with r²SCAN, the best at each charge that the defect held. A relaxation stops, often at its first step in the second functional, once it is predicted to gain under 4 meV more in the first or 8 meV in the second, and that gain is counted. One that runs out of steps may have up to 50 meV left. The size correction (after Kumagai and Oba) uses a static permittivity taken as 8 to over 200 by axis. In our DFT code's perturbation theory with r²SCAN a polar vibration is too near zero in frequency to fix the permittivity, and that vibration is taken as real and very soft.", "The remaining notes are on the crystal's structure and ground state.", "Without spin–orbit coupling, the gap in r²SCAN of a compound of Pb, Bi or Po can be far wider than the real one, as it is in PbTe and Bi₂Te₃.", "With spin–orbit coupling a gap in r²SCAN is usually too narrow, so it needn't be nearer the real one than the gap without."], "caution": "Some of these results are doubtful; see the notes after them.", "values": {"host_band_gap_eV": 2.79, "stable_charges": [3, 2, 1, -1, -3], "transition_levels": [{"charges": "+3/+2", "above_valence_band_eV": 1.03, "below_conduction_band_eV": 1.75}, {"charges": "+2/+1", "above_valence_band_eV": 1.04, "below_conduction_band_eV": 1.75}, {"charges": "+1/-1", "above_valence_band_eV": 1.65, "below_conduction_band_eV": 1.14}, {"charges": "-1/-3", "above_valence_band_eV": 1.79, "below_conduction_band_eV": 1.0}], "formation_energy_with_fermi_level_at_valence_band_top_eV": {"+3": -3.04, "+2": -2.01, "+1": -0.97, "-1": 2.32, "-2": 4.43, "-3": 5.9}, "formation_energy_with_fermi_level_in_mid_gap_eV": 0.42, "growth_for_these_energies": {"favours_the_defect": "most", "chemical_potentials_from_elements_at_0_K_eV": {"B": -1.49}, "in_equilibrium_with": ["elemental S", "solid BaBi₂S₄ from the Materials Project", "solid Ba₂BS₆"]}, "opposite_growth": {"chemical_potentials_from_elements_at_0_K_eV": {"B": -0.31}, "in_equilibrium_with": ["elemental Bi", "solid BaB₂S₄ from the Materials Project"], "adds_to_formation_energy_eV": 1.18}, "unpaired_electrons": {"+3": 0, "+2": 1, "+1": 0, "-1": 0, "-3": 0}, "capture_of_a_carrier": {"charge_before": -3, "captures": "hole", "zero_phonon_line_eV": 1.47, "relaxation_energy_eV": 0.85, "mean_phonon_energy_meV": 23, "huang_rhys_factor": null, "classical_barrier_to_nonradiative_capture_eV": 0.11, "emission_peak_if_radiative_eV": 0.62, "emission_width_at_300_K_eV": 0.51}}, "structure": {"cell": {"a": 15.173, "b": 6.269, "c": 7.676, "beta": 101.29}, "sites": [["Ba", "4i", 0.1805, 0, 0.1905], ["Bi", "4i", 0.4515, 0, 0.2419], ["B", "4i", 0.1041, 0, 0.656], ["S", "4i", 0.0348, 0, 0.82], ["S", "4i", 0.3397, 0, 0.9546], ["S", "8j", 0.1395, 0.2477, 0.5708]], "relaxed_in": "r²SCAN", "starting_structure": "a measured one from the Crystallography Open Database"}, "ground_state": {"method": "r²SCAN", "program": "our DFT code", "energy_above_hull_meV_per_atom": 0, "magnetic_order": "none"}, "notes_on_the_results": {"notes": ["Aligned by the mean electrostatic potential, HSE06's valence-band top lies 0.34 eV below r²SCAN's, and its conduction-band bottom 0.11 eV above r²SCAN's, whose gap is 2.34 eV with the supercell's settings. These values leave out spin–orbit coupling, which narrows the ground state's gap by 0.31 eV. Unless it is said below, a deep level stays put while those edges move, so its depth changes by that edge's shift.", "The level (+1/−1) takes more than one electron at once (negative U), and there the charge 0 lies 0.34 eV higher with its electron self-trapped (and its self-interaction taken out). The level (−1/−3) takes more than one electron at once (negative U), and there the charge −2 lies 0.32 eV higher.", "At a charge of −3, one Bi atom nearby moves 1.1 Å towards the site, and then has 4 S at 2.50 to 2.89 Å. At a charge of −1, its 3 nearest S (at first 1.80 Å away) move by up to 0.4 Å outwards and 0.6 Å inwards, and two S have formed a bond of 2.07 Å. At a charge of +1, one S atom nearby moves 1.4 Å towards the site, and then has 2 S at 2.07 Å. At a charge of +2, with one unpaired electron and 83% of the atoms' spin on three S, one S atom nearby moves 1.4 Å, into the empty site, and then has 2 S at 1.99 Å. At a charge of +3, one S atom nearby moves 2.3 Å, into the empty site, and then has 2 S at 2.02 to 2.05 Å, and 4 atoms have between them formed 3 S–S bonds of 2.02 to 2.22 Å.", "At a charge of −3 the defect can capture a hole from the valence-band top, which frees 1.47 eV. The atoms then move, by 11.1 amu^½ Å in mass-weighted distance, and give 0.85 eV to phonons, so the emission peaks at 0.62 eV. Of that relaxation, 0.23 eV is the correction for the cell's size, mostly for the ions' polarisation beyond it. The motion and its forces are only those within the cell. By the forces that set off that motion, the phonons' mean energy is 23 meV, and so the Huang–Rhys factor is 37. That makes the band 0.33 eV wide at half its height in the cold, and 0.51 eV at 300 K. The two states' parabolas cross 0.11 eV up, which is the classical barrier to capture without light. Any error in HSE06's gap passes into these energies. This capture is at the level (−2/−3), 1.47 eV above the valence-band top and 1.32 eV below the conduction-band bottom. That isn't among the levels above, since the state at a charge of −2 misses being stable by 0.32 eV where it comes nearest. In that state, with one unpaired electron and 78% of the atoms' spin on two S, its 3 nearest S (at first 1.80 Å away) move by up to 0.3 Å outwards. Stiff modes rule the phonons' mean energy, and far softer ones the atoms' motion, so that Huang–Rhys factor can't be trusted. The hole is taken from its band's edge, though by this method it first traps itself in this crystal, by 0.67 eV, which would lower the zero-phonon line by as much. In our tests in GaN, this method's emission peaks were 0.15 to 0.9 eV too low.", "At a charge of +3 at least one starting structure didn't settle, or rearranged the whole cell, and is left out. At a charge of −1 or above, the vacancy's holes can bond the anions around it in many ways. So further starting structures brought those anions together, or moved one towards the empty site. The most promising new structures, if any, were also relaxed in r²SCAN, and count where it finds them clearly lower. A still lower one isn't ruled out.", "With the Fermi level at the valence-band top, the formation energy is 1.01 eV at a charge of 0. By these runs that charge is never stable.", "With the Fermi level less than 1.01 eV above the valence-band top, or less than 0.82 eV below the conduction-band bottom, its energy is below zero, so it would form until it had pushed the Fermi level back.", "The charge +2 is stable by only 0.01 eV, which is within this method's error, so it may not be stable at all. Only the nearest neighbours are listed, so longer bonds may be left out. In such a compound of Bi, HSE06's gap may be too wide as well as too narrow, and the levels' depths err with it. The edges' error also passes into the formation energies of charged states, and of those with a shallow or localised carrier."]}, "run_times": {"this_property": ["Our DFT code, r²SCAN single point (14 atoms, 30 k-points): 9 s on 4 vCPUs (AMD EPYC).", "Our DFT code, HSE06 single point with band energies (14 atoms, 30 k-points, bands at 5 k-points): 3.0 min on 16 vCPUs (AMD EPYC).", "Our DFT code, r²SCAN single point with band energies (14 atoms, 64 k-points, bands at 4 k-points): 15 s on 4 vCPUs (AMD EPYC).", "Our DFT code, r²SCAN DFPT Γ-point phonons, permittivity and Born charges with their ground state (14 atoms, 48 k-points, further k-points of its own for the field's response): 59 s on 16 vCPUs (AMD EPYC).", "Our DFT code, r²SCAN DFPT Γ-point phonons with their ground state (14 atoms, 192 k-points): 82 s on 16 vCPUs (AMD EPYC).", "pydefect, finite-size charge corrections, 54 runs: 2 to 6 s each on 4 vCPUs, summing to 3.3 min.", "Its runs, timed or not, include those on the perfect crystal, and any on an element, but not those behind its hull of competing phases."]}}